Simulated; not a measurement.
{"series": "A free film of tetragonal (P4₂/nmc) HfO2 with (110) faces, 6 layers of cations thick, at its crystal's own lattice, with n × (HCl taken up) on each face of the cell", "what_changes": "the number n", "about": "These values are gathered from the members' own records, and the series may have further members that aren't given here. A pair of members is compared in the methods that have both. The methods disagree on it if two put it in opposite orders, each by more than any stated margin, and it's otherwise too close to tell if one is within that margin. Signs are counted likewise. A percentage is null where the mean size is within the margin. Agreement between methods doesn't show that they're right.", "quantities": [{"quantity": "the film's energy over the compound's usual crystal, against free HCl at 0 K, in meV per cation", "methods_and_checks": ["Single points, in VASP unless another code is named, on r²SCAN+rVV10 structures that the learned potential PET-MAD searched, at 0 K with static nuclei. One-shot HSE06 is HSE06's energy and levels on r²SCAN+rVV10's orbitals, without self-consistency. It hasn't been checked against measurements. A search with twice the effort, from another seed, found a lower form, by over 0.02 J/m², in 3 of 34 films with an ending or moved ions that keep their phase. The largest gain was 0.09 J/m², or 8% of their mean surface energy. The records give the forms so found, but a film with no such start may have missed as much."], "members": [{"member": "n = 1", "note": "It has left its phase, as it was cut, and its middle fits the monoclinic (P2₁/c) crystal."}, {"member": "n = 2", "note": "A film that we count as having left this phase is 0.44 J/m² lower in r²SCAN+rVV10. Any faces with which it leaves its phase are passed over, so its faces needn't be those that it has at other thicknesses.", "r²SCAN+rVV10": 137.2, "r²SCAN": 159.8, "PBEsol": 133.4, "LDA": 46.1, "one-shot HSE06": 188.6, "HSE06": 186.2}]}, {"quantity": "the film's gap, in eV", "methods_and_checks": ["Single points, in VASP unless another code is named, on r²SCAN+rVV10 structures that the learned potential PET-MAD searched, at 0 K with static nuclei. One-shot HSE06 is HSE06's energy and levels on r²SCAN+rVV10's orbitals, without self-consistency. The crystals' ionisation energies in HSE06, one-shot or self-consistent, against 9 from photoemission on oxides and GaN: 7% off on average (our mark is 10%), and 3 are too large in size; the changes between them are 71% off (mark 50%), and 24 of 27 go the right way. This missed our marks. A search with twice the effort, from another seed, found a lower form, by over 0.02 J/m², in 3 of 34 films with an ending or moved ions that keep their phase. The largest gain was 0.09 J/m², or 8% of their mean surface energy. The records give the forms so found, but a film with no such start may have missed as much. With hydrogen on the faces, the levels depend on which of several nearly tied arrangements is lowest. In 33 of our first 94 watered films with several forms, those within 0.1 eV of each other differed by over 0.5 eV in the vacuum's step, and by up to 1.9 eV, or 30% of an ionisation energy. One-shot gaps are wider than self-consistent ones by 10% in TiO2, 32% in CeO2, and within 5% of them in our other compounds that had both."], "members": [{"member": "n = 1", "note": "It has left its phase, as it was cut, and its middle fits the monoclinic (P2₁/c) crystal."}, {"member": "n = 2", "note": "A film that we count as having left this phase is 0.44 J/m² lower in r²SCAN+rVV10. Any faces with which it leaves its phase are passed over, so its faces needn't be those that it has at other thicknesses.", "r²SCAN+rVV10": 4.34, "one-shot HSE06": 5.49, "HSE06": 5.3}]}, {"quantity": "the energy of the change from the bare film, against free HCl at 0 K, in eV for each (HCl taken up)", "methods_and_checks": ["Single points, in VASP unless another code is named, on r²SCAN+rVV10 structures that the learned potential PET-MAD searched, at 0 K with static nuclei. One-shot HSE06 is HSE06's energy and levels on r²SCAN+rVV10's orbitals, without self-consistency. It hasn't been checked against measurements. A search with twice the effort, from another seed, found a lower form, by over 0.02 J/m², in 3 of 34 films with an ending or moved ions that keep their phase. The largest gain was 0.09 J/m², or 8% of their mean surface energy. The records give the forms so found, but a film with no such start may have missed as much."], "members": [{"member": "n = 1", "note": "It has left its phase, as it was cut, and its middle fits the monoclinic (P2₁/c) crystal."}, {"member": "n = 2", "note": "A film that we count as having left this phase is 0.44 J/m² lower in r²SCAN+rVV10. Any faces with which it leaves its phase are passed over, so its faces needn't be those that it has at other thicknesses.", "r²SCAN+rVV10": -1.827, "r²SCAN": -1.586, "PBEsol": -1.565, "LDA": -2.034, "one-shot HSE06": -1.415, "HSE06": -1.417}]}]}